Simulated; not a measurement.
{"film": "amorphous silicon oxycarbide with 9% C and no H", "guest": "Ta", "method": "Plane-wave PAW DFT in our DFT code, at Γ, in fixed periodic cells with one added atom of the guest. Many starts were proposed by a learned potential, and r²SCAN found every structure here, with a cutoff of 330 eV, coarse grids and a held total spin. Energies are single points at those structures, with a free spin and the program's search for lower electronic states, in r²SCAN, r²SCAN+rVV10 and PBEsol at 570 eV, and in HSE06 and DD-PBE0 at 510 eV. (The cutoffs are smooth, and the program's warnings quote their upper ends, 10% higher.) Another method may prefer another site, spin or path than r²SCAN's. DD-PBE0 is PBE0 with 1/ε∞ of exact exchange, here 0.39. A full shell with a wide gap was tested for a magnetic state only in r²SCAN. There is no spin–orbit coupling, and no thermal or zero-point term. A cell's highest filled and lowest empty Kohn–Sham levels are given where they lie at the guest, shifted for its images, which can put them outside the gap.", "cells": "The film is modelled by 5 periodic cells, with no surface, which were chosen from 12 for a low energy and a wide gap. Each was built from chosen groups, with no dangling bond, by Wooten, Winer and Weaire's bond switching on our own rough springs, at a chosen 2.3 g/cm³, so its chemistry is assumed, and a deposited film has more defects. The learned potential PET-MAD-S 1.6 then relaxed each, with or without a brief anneal, and kept whichever of 50 or more local disturbances lowered it, and r²SCAN+rVV10 relaxed it to zero stress. This record uses 3 of them.", "check_against_measurements": "We found no measured energy of solution or charge level to check these against. Ten ions' bonds in silica, two silicate glasses and As₂Se₃ were a mean of 3.7% from those in X-ray absorption, and mostly too long, which missed our mark of 3%. The measured ions have compensating charges nearby, which these lack, and six are in a glass of another composition.", "known_errors": "Cells scatter by a median 0.14 eV, and in 10 trials another seed's first search moved the stablest energy by a mean of 0.15 eV (each about 6% of a typical one), and at worst by 0.65 eV. In cells four times as large, 9 energies at charge +1 moved by a mean of 0.02 eV (about 1%), 16 at +2 by 0.10 eV (2%), and 10 at higher charges by 0.25 eV (5%), and at worst by 0.53 eV. About a tenth of charged sites have a potential that is centred away from the guest, and can be further off. VASP's r²SCAN, at the same structures, differed from 21 energies of solution by a mean of 0.04 eV (1.5%). A search twice as hard found a site over 0.1 eV lower for 16 of 81 charges, and ended that much higher for 3. Real films have rarer and deeper sites, and other defects, than a few small cells do, and their density may differ.", "film_alone": {"atoms_in_a_cell": {"Si": 42, "C": 10, "O": 64}, "density_g_per_cm3": 2.38, "r²SCAN_permittivity_at_Γ_as_a_median_of_three_cells": {"static": 4.67, "optical": 2.57}, "gap_at_Γ_eV": {"r²SCAN": 5.34, "r²SCAN+rVV10": 5.29, "PBEsol": 4.69, "HSE06": 6.15, "DD-PBE0": 8.11}}, "definitions": "An energy of solution is that of moving one atom from its own crystal (bcc Ta, relaxed in each semilocal method on a dense mesh), or from the vacuum, to the lowest site found in a cell. Any electrons go to or from the middle of that method's gap. A real contact sets another Fermi level, and each eV higher adds the charge × 1 eV, so a negative energy needn't mean that the metal dissolves. A charge is the whole cell's, and needn't be the guest's oxidation state. Its images are corrected by Kumagai and Oba's scheme. Charges from 0 to +3 were tried. A learned potential relaxed over 100 starts in a cell, in its voids and its bonds, and at each charge r²SCAN relaxed the lowest few and some others. The guest replaces no atom, so a slow reaction with the film could end lower. A charge has values only if r²SCAN leaves no loose electron, hole or spin in the film in at least half of the cells, though the film's own bonds may take up or give a pair of electrons. A level under 0 or over the gap lies in a band. Two of the film's atoms count as bonded up to 0.33 Å over their covalent radii's sum, unless both are Si, Ge, B or P and they share two or more N, O or C neighbours. A bond is listed as broken or made only if their distance also changes by over 0.5 Å, and a metal's contacts with metals, Si or Ge aren't listed.", "stablest_charge_at_mid-gap": {"r²SCAN": "+1", "r²SCAN+rVV10": "+1", "PBEsol": "+1", "HSE06": "+1", "DD-PBE0": "+1"}, "its_mean_energy_of_solution_eV": {"from_its_crystal": {"r²SCAN": 2.21, "r²SCAN+rVV10": 2.21, "PBEsol": 2.27}, "from_the_free_atom": {"r²SCAN": -5.71, "r²SCAN+rVV10": -6.09, "PBEsol": -6.66, "HSE06": -5.5, "DD-PBE0": -5.27}}, "references'_moments_μB": {"the_free_atom": 3.0}, "mean_charge_levels_over_the_valence_edge_eV": {"r²SCAN": {"+3/+2": 1.12, "+2/+1": 1.13, "+1/0": 3.18}, "r²SCAN+rVV10": {"+3/+2": 1.09, "+2/+1": 1.16, "+1/0": 3.14}, "PBEsol": {"+3/+1": 0.95, "+1/0": 3.13}, "HSE06": {"+3/+1": 1.72, "+1/0": 3.83}, "DD-PBE0": {"+3/+1": 2.8, "+1/0": 4.76}}, "methods_agree_on": {"the_stablest_charge": true, "the_sign_from_its_crystal": true, "the_sign_from_the_free_atom": true}, "by_charge": {"0": {"mean_from_its_crystal_eV": {"r²SCAN": 2.72, "r²SCAN+rVV10": 2.71, "PBEsol": 3.06}, "mean_from_the_free_atom_eV": {"r²SCAN": -5.19, "r²SCAN+rVV10": -5.6, "PBEsol": -5.88, "HSE06": -4.75, "DD-PBE0": -4.56}, "r²SCAN_lowest_sites": {"cell 1": {"from_its_crystal_eV": 2.81, "film's_bonds_changed": {"broken": {"Si–O": 3}, "made": {"Si–Si": 1}}, "neighbours_Å": "O 1.72, O 1.93, O 2.22, Si 2.56", "guest's_Bader_charge_e": 2.0, "cell's_moment_μB": 1.0, "guest's_Hirshfeld_moment_μB": 0.73, "highest_filled_level": {"over_the_film's_valence_edge_eV": 3.14, "share_on_the_guest": 0.6}, "lowest_empty_level": {"over_the_film's_valence_edge_eV": 4.8, "share_on_the_guest": 0.47}, "atoms_within_3.6_Å_of_the_guest_xyz": "O -0.14 -1.63 -0.53; O 1.59 0.62 0.91; O -0.92 1.43 -1.42; Si -1.53 -0.26 2.04; Si -1.74 0.72 -2.70; O -2.11 2.48 0.56; Si -1.28 2.96 -0.74; Si 2.38 0.41 2.31; O 0.14 3.53 -0.22; O -0.97 -1.42 3.12; O -2.90 -0.16 -2.08"}, "cell 2": {"from_its_crystal_eV": 3.22, "film's_bonds_changed": {"broken": {"Si–O": 3}}, "neighbours_Å": "O 1.87, O 1.89, O 1.91, O 2.15, Si 2.51", "guest's_Bader_charge_e": 2.31, "cell's_moment_μB": 1.0, "guest's_Hirshfeld_moment_μB": 0.25, "highest_filled_level": {"over_the_film's_valence_edge_eV": 3.04, "share_on_the_guest": 0.19}, "lowest_empty_level": {"over_the_film's_valence_edge_eV": 4.41, "share_on_the_guest": 0.32}, "atoms_within_3.6_Å_of_the_guest_xyz": "O 0.16 1.30 1.33; O -1.71 -0.78 0.12; O 0.07 1.13 -1.54; O 0.91 -1.40 -1.35; Si 1.74 -1.79 0.29; Si -0.53 0.99 -3.03; O 2.14 2.51 -0.48; Si -3.30 -0.45 0.28; Si 0.65 2.46 2.34; O -2.00 0.39 -2.84; Si 1.10 -1.67 -2.94"}, "cell 3": {"from_its_crystal_eV": 2.14, "film's_bonds_changed": {"broken": {"Si–O": 2}}, "neighbours_Å": "O 1.88, O 1.88, O 2.50, Si 2.62, Si 2.73", "guest's_Bader_charge_e": 1.82, "cell's_moment_μB": 1.0, "guest's_Hirshfeld_moment_μB": 0.83, "highest_filled_level": {"over_the_film's_valence_edge_eV": 1.72, "share_on_the_guest": 0.72}, "lowest_empty_level": {"over_the_film's_valence_edge_eV": 3.79, "share_on_the_guest": 0.62}, "atoms_within_3.6_Å_of_the_guest_xyz": "O -1.87 -0.20 0.13; O 1.77 -0.03 -0.64; O 1.03 -1.16 1.96; Si -0.04 -2.54 -0.61; Si -0.44 1.78 -2.02; Si -2.90 -0.07 -1.10; O -1.00 -2.96 0.69; O 1.09 1.94 -2.51; Si 3.03 -0.63 -1.44; Si 2.02 -2.49 1.52; Si 1.09 -0.22 3.37"}}}, "+1": {"mean_from_its_crystal_eV": {"r²SCAN": 2.21, "r²SCAN+rVV10": 2.21, "PBEsol": 2.27}, "mean_from_the_free_atom_eV": {"r²SCAN": -5.71, "r²SCAN+rVV10": -6.09, "PBEsol": -6.66, "HSE06": -5.5, "DD-PBE0": -5.27}, "r²SCAN_lowest_sites": {"cell 1": {"from_its_crystal_eV": 2.51, "charge_correction_in_that_eV": 0.36, "film's_bonds_changed": {"broken": {"Si–O": 3}, "made": {"Si–Si": 1}}, "neighbours_Å": "O 1.71, O 1.86, O 2.11, O 2.48, Si 2.60", "guest's_Bader_charge_e": 2.35, "cell's_moment_μB": 0, "highest_filled_level": {"over_the_film's_valence_edge_eV": 0.19, "share_on_the_guest": 0.2}, "lowest_empty_level": {"over_the_film's_valence_edge_eV": 3.2, "share_on_the_guest": 0.53}, "atoms_within_3.6_Å_of_the_guest_xyz": "O -0.03 -1.57 -0.68; O 1.59 0.28 0.92; O -0.62 1.18 -1.64; O -1.58 1.86 0.44; Si -1.45 -0.58 2.09; Si -1.03 2.68 -0.90; Si -1.53 0.40 -2.84; O 0.37 3.29 -0.39; Si 2.52 0.08 2.27; O -2.66 -0.43 -2.10; C -1.29 1.07 3.14; O -0.78 -1.75 3.04"}, "cell 2": {"from_its_crystal_eV": 2.93, "charge_correction_in_that_eV": 0.34, "film's_bonds_changed": {"broken": {"Si–C": 1, "Si–O": 2}}, "neighbours_Å": "O 1.85, O 1.86, C 2.17, O 2.35, O 2.44, Si 2.50, O 2.63", "guest's_Bader_charge_e": 2.3, "cell's_moment_μB": 0, "highest_filled_level": {"over_the_film's_valence_edge_eV": 0.88, "share_on_the_guest": 0.31}, "lowest_empty_level": {"over_the_film's_valence_edge_eV": 3.08, "share_on_the_guest": 0.51}, "atoms_within_3.6_Å_of_the_guest_xyz": "O -1.47 -0.88 0.70; O 1.51 -0.90 0.60; C -0.37 0.60 -2.05; O -1.40 1.88 -0.08; O 1.47 1.84 -0.66; Si -0.38 -1.22 -2.15; O -0.05 1.64 2.05; Si -2.00 1.34 -1.58; Si 0.83 1.92 -2.24; Si -0.88 2.76 1.17; Si 2.03 -2.46 0.60; Si -3.09 -1.02 0.36; O 0.66 -3.24 0.24; C -3.44 0.31 -0.98"}, "cell 3": {"from_its_crystal_eV": 1.19, "charge_correction_in_that_eV": 0.25, "film's_bonds_changed": {"broken": {"Si–O": 5}, "made": {"Si–O": 1}}, "neighbours_Å": "O 1.88, O 1.89, O 1.92, O 1.92, Si 2.73", "guest's_Bader_charge_e": 2.85, "cell's_moment_μB": 0, "highest_filled_level": {"over_the_film's_valence_edge_eV": 0.91, "share_on_the_guest": 0.17}, "atoms_within_3.6_Å_of_the_guest_xyz": "O 0.38 -1.51 -1.04; O 0.61 -0.21 1.77; O -0.48 1.64 -0.88; O -1.88 -0.32 0.21; Si 2.63 0.45 -0.56; O 0.19 2.82 1.19; Si -0.16 3.15 -0.36; Si 1.38 -2.68 -1.62; Si 1.62 0.19 3.02; Si -3.40 -0.63 -0.25; O 2.85 -0.12 -2.12"}}}, "+2": {"mean_from_its_crystal_eV": {"r²SCAN": 3.75, "r²SCAN+rVV10": 3.69, "PBEsol": 3.75}, "mean_from_the_free_atom_eV": {"r²SCAN": -4.17, "r²SCAN+rVV10": -4.61, "PBEsol": -5.19, "HSE06": -4.1, "DD-PBE0": -3.98}, "r²SCAN_lowest_sites": {"cell 1": {"from_its_crystal_eV": 4.3, "charge_correction_in_that_eV": 1.36, "film's_bonds_changed": {"broken": {"Si–C": 1, "Si–O": 1}, "made": {"Si–O": 1}}, "neighbours_Å": "O 1.89, O 2.08, O 2.13, C 2.19, O 2.27, O 2.33, O 2.96", "guest's_Bader_charge_e": 2.47, "cell's_moment_μB": 1.0, "guest's_Hirshfeld_moment_μB": 0.76, "highest_filled_level": {"over_the_film's_valence_edge_eV": 0.19, "share_on_the_guest": 0.61}, "lowest_empty_level": {"over_the_film's_valence_edge_eV": 1.89, "share_on_the_guest": 0.62}, "atoms_within_3.6_Å_of_the_guest_xyz": "O -1.87 0.10 0.31; O -0.15 1.42 -1.51; O 0.00 -1.01 -1.88; C 1.93 -0.75 0.72; O 0.31 0.96 2.03; O -0.34 -1.61 1.65; Si 1.04 -2.39 1.04; O 2.43 0.67 -1.54; Si 1.89 0.26 2.28; Si -0.51 0.38 -2.96; O 0.46 -3.05 -0.35; Si -2.77 1.43 0.54; C -1.44 2.84 0.54; Si -0.38 3.05 -1.00; Si -0.23 2.55 2.01; Si -0.17 -2.74 -1.81; Si 3.31 -0.28 -0.47"}, "cell 2": {"from_its_crystal_eV": 4.29, "charge_correction_in_that_eV": 1.3, "film's_bonds_changed": {"broken": {"Si–C": 1, "Si–O": 2}}, "neighbours_Å": "O 1.85, O 1.85, C 2.15, O 2.21, O 2.32, O 2.36", "guest's_Bader_charge_e": 2.61, "cell's_moment_μB": 1.0, "guest's_Hirshfeld_moment_μB": 0.35, "highest_filled_level": {"over_the_film's_valence_edge_eV": 0.35, "share_on_the_guest": 0.27}, "lowest_empty_level": {"over_the_film's_valence_edge_eV": 1.68, "share_on_the_guest": 0.29}, "atoms_within_3.6_Å_of_the_guest_xyz": "O -1.46 -1.05 0.41; O 1.45 -1.01 0.53; C -0.39 0.41 -2.07; O -0.03 1.37 1.73; O -1.48 1.78 -0.21; O 1.45 1.70 -0.75; Si -0.44 -1.35 -2.39; Si -2.07 1.18 -1.68; Si -0.93 2.62 1.03; Si 0.81 1.75 -2.33; Si 1.97 -2.59 0.51; Si -3.12 -1.17 0.23; O 0.58 -3.33 0.14; Si 1.42 1.71 2.77"}, "cell 3": {"from_its_crystal_eV": 2.65, "charge_correction_in_that_eV": 1.19, "film's_bonds_changed": {"broken": {"Si–O": 5}, "made": {"Si–O": 1}}, "neighbours_Å": "O 1.84, O 1.86, O 1.88, O 1.89, Si 3.08", "guest's_Bader_charge_e": 2.92, "cell's_moment_μB": 1.0, "guest's_Hirshfeld_moment_μB": 0.19, "lowest_empty_level": {"over_the_film's_valence_edge_eV": 1.77, "share_on_the_guest": 0.18}, "atoms_within_3.6_Å_of_the_guest_xyz": "O -1.79 -0.35 0.25; O 0.56 -1.40 -1.08; O 0.79 -0.17 1.69; O -0.30 1.64 -0.88; O 0.31 2.81 1.20; Si 2.99 0.45 -0.60; Si -0.03 3.18 -0.34; Si -3.33 -0.65 -0.26; Si 1.50 -2.66 -1.64; Si 1.76 0.19 3.01"}}}, "+3": {"mean_from_its_crystal_eV": {"r²SCAN": 5.3, "r²SCAN+rVV10": 5.25, "PBEsol": 5.06}, "mean_from_the_free_atom_eV": {"r²SCAN": -2.62, "r²SCAN+rVV10": -3.06, "PBEsol": -3.87, "HSE06": -2.8, "DD-PBE0": -2.77}, "r²SCAN_lowest_sites": {"cell 1": {"from_its_crystal_eV": 5.58, "charge_correction_in_that_eV": 2.83, "film's_bonds_changed": {"broken": {"Si–C": 1, "Si–O": 2}, "made": {"Si–O": 2}}, "neighbours_Å": "O 1.83, O 1.84, O 2.03, C 2.33, Si 2.50, O 2.77", "guest's_Bader_charge_e": 2.51, "cell's_moment_μB": 0, "lowest_empty_level": {"over_the_film's_valence_edge_eV": 1.19, "share_on_the_guest": 0.51}, "atoms_within_3.6_Å_of_the_guest_xyz": "O -0.70 1.69 -0.03; O -0.70 -1.42 -0.93; O 1.91 0.59 -0.32; C 1.22 -0.72 1.85; Si -1.32 -0.17 2.12; O 0.68 0.94 -2.52; Si 2.80 -0.35 0.86; Si 2.08 1.41 -1.81; Si -0.95 -3.00 -0.52; O -0.35 -3.10 1.01; Si 0.34 -2.41 2.29; O 2.22 -1.75 -1.84; O -0.55 0.93 3.28; O -2.86 0.15 1.93; Si -1.18 3.25 0.33; O -1.09 -1.58 3.04"}, "cell 2": {"from_its_crystal_eV": 5.55, "charge_correction_in_that_eV": 2.72, "film's_bonds_changed": {"broken": {"Si–C": 1, "Si–O": 3}, "made": {"Si–O": 2}}, "neighbours_Å": "O 1.82, O 1.86, O 1.90, C 2.22, O 2.33, O 2.39", "guest's_Bader_charge_e": 2.86, "cell's_moment_μB": 0, "atoms_within_3.6_Å_of_the_guest_xyz": "O 1.41 -1.11 0.33; O -1.42 -1.20 0.13; O -0.16 1.18 1.48; C -0.40 0.27 -2.17; O 1.41 1.63 -0.86; O -1.52 1.79 -0.42; Si -0.93 2.52 0.90; Si -2.08 1.10 -1.82; Si 0.78 1.63 -2.46; Si -0.47 -1.38 -2.91; Si -3.10 -1.25 0.08; Si 1.94 -2.69 0.41; O 0.55 -3.43 0.09"}, "cell 3": {"from_its_crystal_eV": 4.76, "charge_correction_in_that_eV": 2.75, "film's_bonds_changed": {"broken": {"Si–O": 5}, "made": {"Si–O": 1}}, "neighbours_Å": "O 1.81, O 1.85, O 1.86, O 1.87", "guest's_Bader_charge_e": 2.99, "cell's_moment_μB": 0, "atoms_within_3.6_Å_of_the_guest_xyz": "O -1.75 -0.39 0.26; O 0.77 -1.24 -1.13; O -0.16 1.63 -0.89; O 1.00 -0.13 1.58; O 0.46 2.77 1.20; Si 0.13 3.17 -0.33; Si -3.28 -0.69 -0.31; Si 1.63 -2.57 -1.66; Si 1.92 0.16 2.97"}}}}, "run_times": ["the guest's starting places, by geometry alone, 3 runs: 9 to 11 s each on 4 vCPUs (AMD EPYC 9755).", "relaxations with a learned potential, and not DFT, 24 runs (117 atoms): 4 to 26 s each on one shared H100.", "relaxations at each charge, in r²SCAN at the searches' cutoff, in our DFT code, 3 runs (117 atoms): 156 to 209 s each on one H100.", "single points in r²SCAN, then r²SCAN+rVV10, then PBEsol, with the search for lower states, in our DFT code, 15 runs (116 to 117 atoms): 46 to 420 s each on 8 vCPUs (AMD EPYC, AMD EPYC 9755).", "single points in HSE06, then DD-PBE0, with the search for lower states, in our DFT code, 3 runs (116 atoms): 15 to 24 s each on one H200.", "relaxations at each charge, in r²SCAN at the searches' cutoff, in our DFT code, 2 runs (117 atoms): 693 to 877 s each on 4 vCPUs (AMD EPYC 9755).", "single points in HSE06, then DD-PBE0, with the search for lower states, in our DFT code, 12 runs (117 atoms): 26 to 73 s each on one H100.", "relaxations of the film with the guest taken out, in r²SCAN at the searches' cutoff, in our DFT code, 3 runs (116 atoms): 505 to 734 s each on 4 vCPUs (AMD EPYC 9755).", "single points in r²SCAN, with the search for lower states, in our DFT code, 3 runs (116 atoms): 84 to 223 s each on 8 vCPUs (AMD EPYC 9755).", "the free atom in r²SCAN, in our DFT code (1 atoms): 185 s on 8 vCPUs (Intel Xeon).", "the free atom in r²SCAN+rVV10, in our DFT code (1 atoms): 312 s on 8 vCPUs (Intel Xeon).", "the free atom in PBEsol, in our DFT code (1 atoms): 91 s on 8 vCPUs (AMD EPYC).", "the free atom in HSE06, in our DFT code (1 atoms): 146 s on 8 vCPUs (AMD EPYC).", "the free atom in DD-PBE0, in our DFT code (1 atoms): 407 s on 8 vCPUs (AMD EPYC 9755).", "the guest's own crystal, relaxed in r²SCAN, in our DFT code (1 atoms): 25 s on 8 vCPUs (Intel Xeon).", "the guest's own crystal, relaxed in r²SCAN+rVV10, in our DFT code (1 atoms): 25 s on 8 vCPUs (Intel Xeon).", "the guest's own crystal, relaxed in PBEsol, in our DFT code (1 atoms): 19 s on 8 vCPUs (AMD EPYC)."]}